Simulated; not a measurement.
{"formula": "C17H15NO", "space_group": "P-1", "property": "relaxed structure and formation energy", "method": {"name": "r²SCAN+rVV10", "program": "dft", "known_error": "On molecular and organic crystals with hydrogen in our tests, none with a Hubbard U, it put 14 formation energies 0.1 eV per atom below their measured enthalpies, and made volumes 5% too small, on average. Its competing phases and elements may have used any of our builds. Put on one zero, their energies agreed within 0.13 meV per atom in nine of ten, but about one magnetic run in fifty ended in another state."}, "notes": ["The hull is built from a list of measured and predicted phases of these elements, in the same method. Most of those were relaxed by a learned potential and then loosely by DFT, which in a few left the potential's cell as it was.", "The formation energy leaves out zero-point energy, which matters with so much hydrogen, and in our tests those of compounds rich in N–H bonds lay 0.06 to 0.19 eV per atom below their measured enthalpies.", "The cohesive energy is relative to free atoms, and not to free molecules.", "An organic compound can lie far above the hull and still keep, since its bonds change only over high barriers.", "The groups are judged by their atoms' distances, and leave out bonds to metals.", "A label such as C1 counts that element's sites, in the structure's order.", "The formation energy is relative to graphite, H₂ molecules, O₂ molecules and N₂ molecules.", "Our list of phases has no other structure of this formula, so none was compared.", "In a crystal of molecules, the gap in r²SCAN+rVV10 was typically 35 to 45% narrower than by G₀W₀ in our tests."], "values": {"formation_energy_eV_per_atom": -0.078, "energy_above_hull_meV_per_atom": 156, "cohesive_energy_eV_per_atom": 5.19, "band_gap_eV": 3.07, "gap_is_direct": false, "least_direct_gap_eV": 3.12, "density_g_per_cm3": 1.36, "volume_Å3_per_atom": 8.96, "magnetic_order": "none", "covalent_groups_of_non_metals_per_formula_unit": {"C17H15NO": 1}, "dimensions_of_bonding": 0, "is_polar": false, "nearest_neighbours_Å": {"H–N": 1.03, "C–H": 1.08, "C–O": 1.23, "C–C": 1.35}, "neighbours": {"C1, C6, C7, C8, C9, C12, C14, C15, C16 and C17": "1 H at 1.08 to 1.09 Å and 2 C at 1.39 to 1.40 Å (C–C–C 119 to 121°)", "C2, C4 and C10": "3 C at 1.35 to 1.48 Å", "C3 and C11": "2 H at 1.09 to 1.10 Å (107 to 108° apart) and 2 C at 1.51 to 1.53 Å (C–C–C 104°)", "C5": "2 C at 1.35 and 1.51 Å and 1 N at 1.40 Å", "C13": "1 O at 1.23 Å, 1 N at 1.36 Å and 1 C at 1.51 Å", "H1, H2, H3, H4, H5, H6, H7, H8, H10, H11, H12, H13, H14 and H15": "1 C at 1.08 to 1.10 Å", "H9": "1 N at 1.03 Å, facing 1 O at 1.86 Å (N–H···O 163°)", "O": "1 C at 1.23 Å", "N": "1 H at 1.03 Å and 2 C at 1.36 and 1.40 Å (C–N–C 114°)"}, "lowest_mixture_of_other_formulas": [{"formula": "C", "share_of_atoms": 0.426}, {"formula": "CH4", "space_group": "I-43m", "share_of_atoms": 0.368, "formation_energy_eV_per_atom": -0.258, "structure_is_from": "the Materials Project"}, {"formula": "NH3·H2O", "space_group": "Pbca", "share_of_atoms": 0.206, "formation_energy_eV_per_atom": -0.675}], "energy_above_that_mixture_meV_per_atom": 156}, "structure": {"cell": {"a": 7.135, "b": 7.53, "c": 11.716, "alpha": 86.14, "beta": 76.63, "gamma": 84.79}, "sites": [["C", "2i", 0.0254, 0.4234, 0.3445], ["C", "2i", 0.0217, 0.9002, 0.7482], ["C", "2i", 0.0477, 0.6791, 0.06], ["C", "2i", 0.0576, 0.0685, 0.7953], ["C", "2i", 0.0682, 0.8497, 0.1153], ["C", "2i", 0.1543, 0.1316, 0.277], ["C", "2i", 0.1519, 0.6079, 0.6778], ["C", "2i", 0.1779, 0.2928, 0.3215], ["C", "2i", 0.1743, 0.767, 0.7243], ["C", "2i", 0.2414, 0.1454, 0.737], ["C", "2i", 0.2545, 0.6164, -0.0003], ["C", "2i", 0.2998, 0.1455, 0.614], ["C", "2i", 0.3634, 0.7809, 0.9906], ["C", "2i", 0.3615, 0.2186, 0.7976], ["C", "2i", 0.4151, 0.7066, 0.3844], ["C", "2i", 0.4699, 0.7067, 0.2626], ["C", "2i", 0.469, 0.2179, 0.5544], ["H", "2i", 0.0245, 0.4175, 0.8751], ["H", "2i", 0.042, 0.549, 0.3798], ["H", "2i", 0.0387, 0.2913, 1.006], ["H", "2i", 0.2105, 0.0882, 0.5648], ["H", "2i", 0.2735, 0.0297, 0.263], ["H", "2i", 0.2723, 0.508, 0.6589], ["H", "2i", 0.2701, 0.565, 0.913], ["H", "2i", 0.3164, 0.3159, 0.3386], ["H", "2i", 0.3047, 0.0221, 0.0707], ["H", "2i", 0.3124, 0.7905, 0.7423], ["H", "2i", 0.2834, 0.6499, 0.4321], ["H", "2i", 0.3186, 0.5122, 0.0522], ["H", "2i", 0.325, 0.2152, 0.8926], ["H", "2i", 0.3797, 0.6488, 0.2144], ["H", "2i", 0.512, 0.215, 0.4596], ["O", "2i", 0.4696, 0.2023, 0.0641], ["N", "2i", 0.2476, 0.9072, 0.0572]], "relaxed_in": "r²SCAN+rVV10", "before_relaxation": {"source": "a measured one from the Crystallography Open Database", "space_group": "P-1", "cell": {"a": 7.135, "b": 7.885, "c": 12.184, "alpha": 89.76, "beta": 75.09, "gamma": 85.65}, "sites": [["C", "2i", 0.0124, 0.4197, 0.34], ["C", "2i", 0.0291, 0.899, 0.7483], ["C", "2i", 0.0478, 0.6817, 0.0657], ["C", "2i", 0.0618, 0.0669, 0.7933], ["C", "2i", 0.0652, 0.851, 0.1191], ["C", "2i", 0.139, 0.1353, 0.2816], ["C", "2i", 0.1556, 0.6125, 0.6885], ["C", "2i", 0.1591, 0.2928, 0.3249], ["C", "2i", 0.1774, 0.7689, 0.7319], ["C", "2i", 0.2457, 0.1416, 0.7335], ["C", "2i", 0.256, 0.6242, 0.0033], ["C", "2i", 0.2963, 0.1473, 0.6157], ["C", "2i", 0.3647, 0.7831, 0.9939], ["C", "2i", 0.374, 0.2062, 0.7886], ["C", "2i", 0.4127, 0.7181, 0.3871], ["C", "2i", 0.4578, 0.7238, 0.2707], ["C", "2i", 0.4655, 0.217, 0.5561], ["H", "2i", 0.0058, 0.3992, 0.8766], ["H", "2i", 0.0264, 0.5256, 0.369], ["H", "2i", 0.0342, 0.305, 0.9865], ["H", "2i", 0.2153, 0.1036, 0.5758], ["H", "2i", 0.2403, 0.0508, 0.2724], ["H", "2i", 0.2564, 0.5274, 0.6785], ["H", "2i", 0.2618, 0.5784, 0.9286], ["H", "2i", 0.2737, 0.3127, 0.344], ["H", "2i", 0.2776, 0.0079, 0.0647], ["H", "2i", 0.2927, 0.7878, 0.7504], ["H", "2i", 0.3003, 0.6705, 0.4272], ["H", "2i", 0.3102, 0.5378, 0.0457], ["H", "2i", 0.346, 0.2022, 0.8675], ["H", "2i", 0.3752, 0.6807, 0.2316], ["H", "2i", 0.4962, 0.2195, 0.4772], ["O", "2i", 0.4675, 0.2022, 0.0598], ["N", "2i", 0.2456, 0.9057, 0.0597]]}}, "measured": ["Measured at an unlisted temperature: a = 7.135 Å, b = 7.885 Å, c = 12.184 Å, α = 89.76°, β = 75.09° and γ = 85.65° (Hsu et al., Acta Crystallographica E, 2012; COD 2236470). The relaxed volume is 7.8% smaller. In the measured cell, the relaxed fractional coordinates put every atom but H within 0.18 Å of its measured place, and every H within 0.33 Å. A measured place of H is often rough, above all where it was found with X-rays, which hardly see H and put it too near the atom that it is bonded to."], "notes_on_the_results": {"notes": ["DFT reaches this structure both by itself and after a learned potential has taken the relaxation's first steps. No distortion of lower symmetry was looked for, except any that an order of spins or orbitals brings, so the crystal may be unstable against one.", "Its volume ends 8% smaller than in the measured structure from which it began. The calculation leaves out thermal and zero-point expansion.", "The strongest bonds, judged by their lengths, form separate C₁₇H₁₅ON groups, and the shortest contact between those is H–O at 1.86 Å. Between atoms other than H it is O–N at 2.86 Å.", "No moments survive from a start with parallel spins.", "The band gap is indirect, from a point near k = (−0.31, 0.12, 0.28) to the zone-boundary point k = (0, 0.5, 0). The least direct gap lies at the zone-boundary point k = (0, 0.5, 0). Here k is in the reciprocal axes of the conventional cell."]}, "run_times": {"relaxation_and_ground_state": ["The learned potential PET-MAD, first guess at the structure, which DFT may not use (68 atoms): 32 s on 4 vCPUs (Intel Xeon).", "r²SCAN+rVV10 single point, 2 runs (68 atoms, 18 k-points, spin-polarised): 17 to 30 s each on 16 vCPUs.", "r²SCAN+rVV10 relaxation, 5 runs (68 atoms): from 13 s (12 k-points, 5 steps) to 43 s (18 k-points, 11 steps) on 16 vCPUs, summing to 2.4 min.", "r²SCAN+rVV10 single point with band energies, 3 runs (68 atoms, 18 k-points): from 15 s (bands at 45 k-points) to 66 s (bands at 38 k-points) on 16 vCPUs, summing to 2.2 min.", "Together these used 88 vCPU-minutes."]}}